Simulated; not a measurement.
{"formula": "Ca3Zr2O7", "space_group": "Cmcm", "property": "Seebeck coefficient against doping and temperature", "of": {"carriers": "holes"}, "method": {"name": "Boltzmann equation at a constant relaxation time, on HSE06's bands with spin–orbit coupling, as our own script fitted them to its levels and r²SCAN's", "program": "The DFT code and BoltzTraP2 26.3.1", "known_error": "In our only tests with gaps over 1 eV in r²SCAN, on three oxides and TiCoSb, whose gaps reach 2.2 eV, it fell short of all 14 measured coefficients, typically by a third. Our checks add no k-points between the lines that a note describes, so a value can occasionally be off by several times what they show, above all where many bands cross near an edge, as in a supercell."}, "notes": ["Each mass is that of one parabolic band with as many holes and the same conductivity or Seebeck coefficient.", "The values without an axis are for grains of all orientations side by side.", "While one sign of carrier conducts, the coefficient depends on how the relaxation time changes with energy, and not on its length. The second set of values has scattering in proportion to the density of states, which in doped crystals missed measurements by more, nearly always falling short, and sometimes had the wrong sign.", "Doping only moves the Fermi level in the static crystal's bands, which is crude at 10²¹ per cm³. Phonon drag and polarons are left out, and whether the crystal can be so doped or so heated isn't calculated.", "The remaining notes are on the crystal's structure and ground state.", "The gap in r²SCAN is typically 20 to 30% too narrow, by our tests."], "caution": "Some of these results are doubtful; see the notes after them.", "structure": {"cell": {"a": 19.847, "b": 5.753, "c": 5.738}, "sites": [["Ca", "4c", 0, 0.2217, 0.25], ["Ca", "8g", 0.1923, 0.2435, 0.25], ["Zr", "8g", 0.1014, 0.745, 0.25], ["O", "4c", 0, 0.6296, 0.25], ["O", "8e", 0.0763, 0, 0], ["O", "8e", 0.3726, 0, 0], ["O", "8g", 0.2008, 0.8529, 0.25]], "relaxed_in": "r²SCAN", "starting_structure": "a calculated one from the Materials Project"}, "values": {"net_doping_per_cm3": [1e+18, 1e+19, 1e+20, 1e+21], "seebeck_coefficient_microvolt_per_K": {"300 K": [588, 393, 223, 128], "600 K": [761, 563, 369, 196], "900 K": [826, 627, 430, 239]}, "seebeck_coefficient_with_scattering_by_density_of_states_microvolt_per_K": {"300 K": [483, 286, 105, -4], "600 K": [627, 429, 235, 73], "900 K": [709, 510, 314, 132]}, "seebeck_coefficient_by_axis_microvolt_per_K": {"a": {"300 K": [579, 384, 211, 110], "600 K": [748, 550, 357, 188], "900 K": [821, 623, 426, 237]}, "b": {"300 K": [574, 379, 211, 136], "600 K": [774, 577, 384, 219], "900 K": [849, 650, 453, 264]}, "c": {"300 K": [596, 401, 232, 129], "600 K": [758, 560, 365, 188], "900 K": [815, 617, 419, 227]}}, "conductivity_over_relaxation_time_1e18_per_ohm_m_s": {"300 K": [0.014, 0.13, 1.2, 7.1], "600 K": [0.007, 0.07, 0.68, 5.8], "900 K": [0.005, 0.05, 0.49, 4.5]}, "conductivity_over_relaxation_time_by_axis_1e18_per_ohm_m_s": {"a": {"300 K": [0.0066, 0.065, 0.56, 3.0], "600 K": [0.0031, 0.031, 0.3, 2.4], "900 K": [0.0021, 0.021, 0.21, 1.9]}, "b": {"300 K": [0.011, 0.11, 0.89, 4.9], "600 K": [0.0055, 0.055, 0.54, 4.6], "900 K": [0.0043, 0.043, 0.43, 4.0]}, "c": {"300 K": [0.023, 0.23, 2.0, 13], "600 K": [0.013, 0.12, 1.2, 10], "900 K": [0.0086, 0.086, 0.85, 7.7]}}, "fermi_level_below_the_valence_band_top_eV": {"300 K": [-0.11, -0.05, 0.02, 0.1], "600 K": [-0.31, -0.19, -0.07, 0.06], "900 K": [-0.55, -0.37, -0.19, 0.0]}, "conductivity_mass_in_electron_masses": {"300 K": [2.1, 2.1, 2.4, 4.0], "600 K": [4.0, 4.0, 4.1, 4.9], "900 K": [5.7, 5.7, 5.7, 6.2]}, "seebeck_mass_in_electron_masses": {"300 K": [2.1, 2.1, 2.5, 4.9], "600 K": [4.0, 4.0, 4.1, 4.7], "900 K": [4.4, 4.4, 4.4, 4.5]}, "highest_power_factor_over_relaxation_time_1e10_W_per_m_K2_s": {"300 K": 12, "600 K": 22, "900 K": 26}, "doping_at_that_power_factor_per_cm3": {"300 K": 1e+21, "600 K": 1e+21, "900 K": 1e+21}, "seebeck_coefficient_at_that_power_factor_microvolt_per_K": {"300 K": 128, "600 K": 196, "900 K": 239}, "gap_of_these_bands_eV": 5.04}, "ground_state": {"method": "r²SCAN", "program": "dft", "energy_above_hull_meV_per_atom": 61, "magnetic_order": "none"}, "notes_on_the_results": {"notes": ["The bands are r²SCAN's, corrected by a fit to HSE06's own levels at 48 k-points. Near the edges the fit misses a point that is left out of it by about 10 meV, on average.", "The bands have a gap of 5.04 eV, against a gap of 4.06 eV in r²SCAN with spin–orbit coupling.", "Within 0.3 eV of their top, the valence bands have maxima at Γ (one valley), at a point near k = (0.99, 0.43, 0) (2 valleys, 0.10 eV lower), at the zone-boundary point k = (0.5, 0.5, 0) (one valley, 0.12 eV lower), at a point near k = (1, 0.44, 0) (2 valleys, 0.14 eV lower) and further off at other points. Here k is in the reciprocal axes of the conventional cell. Valleys with a barrier of under 15 meV between them count as one. Where two bands cross, the interpolation can make the crossing look like a valley.", "The sums count the calculated bands' states within 1.2 eV of the band edges, with BoltzTraP2's limit on the Fermi function's argument (fd._FD_XMAX) set to 60. For the second set, our script finds the mean squared velocity at each energy in bins of 0.005 meV, on up to eight randomly shifted k-meshes.", "BoltzTraP2 interpolated the bands from 507 k-points that symmetry leaves distinct, and misses further points near the edges by about 1 meV. The crystal's lattice planes lie up to 9.9 Å apart, so each k-point near a band edge was put on a line of 16 across the zone, at right angles to those planes. As a check, the sums were repeated with lines of half as many, and with a Fourier series that is smoother from one line to the next, each time with other random shifts. That changes the given tables of Seebeck coefficients and conductivities by 3% or less, with a coefficient's size taken as at least 86 μV/K and at most 500.", "The highest power factor is sought among the dopings of 10¹⁷ to 10²¹ per cm³ that give the coefficient the carriers' own sign, and leave the Fermi level within 0.5 eV of the gap. At 300, 600 and 900 K it is still rising at one of those limits.", "The remaining notes are on the crystal's structure and ground state.", "Another structure of this formula, one built by analogy in space group Cmc2_1, lies 37 meV per atom below the crystal."]}, "run_times": {"this_property": ["r²SCAN+SOC single point with band energies, 6 runs (24 atoms, 32 k-points): from 15 s (bands at 6 k-points) to 57 s (bands at 45 k-points) on 16 vCPUs (AMD EPYC), summing to 3.8 min.", "Gaussian-process model of a hybrid's correction to the bands, 4 runs: 1 to 2 s each on 4 vCPUs (AMD EPYC), summing to 7 s.", "HSE06+SOC single point with band energies, 6 runs (24 atoms, 15 k-points, light settings): from 40 s to 1.8 min (both of those: bands at 6 k-points) on 32 vCPUs (AMD EPYC), summing to 7.1 min.", "r²SCAN+SOC single point with band energies, 5 runs (24 atoms, 32 k-points): from 82 s (bands at 76 k-points) to 4.1 min (bands at 75 k-points) on 16 vCPUs (Intel Xeon), summing to 13 min.", "BoltzTraP2, band interpolation and Boltzmann transport, 3 runs (24 atoms, 23 bands): from 41 s (275 irreducible k-points) to 44 s (507 irreducible k-points) on 4 vCPUs (AMD EPYC), summing to 2.1 min.", "BoltzTraP2, band interpolation and search for valleys (24 atoms, 23 bands, 135 irreducible k-points): 5 s on 4 vCPUs (AMD EPYC).", "Together these used 8.5 vCPU-hours."]}}